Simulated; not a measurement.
{"formula": "K3Zn(NO3)Cl4", "space_group": "Pnma", "property": "band gap", "method": {"name": "HSE06, without phonons or spin–orbit coupling, but for the values that name the coupling", "program": "dft", "known_error": "In our tests on crystals other than halides to which it gave 4 to 6 eV, HSE06 missed 14 measured band gaps by 0.4 eV on average, nearly always too narrow, and 28 edges of absorption by as much, either way."}, "notes": ["The nitrate ion also absorbs light near 4.1 eV, by an excitation within the ion, which a band gap leaves out (in water at 303 nm: Holliman et al., 2017, Sci. Rep. 7, 11105)."], "structure": {"cell": {"a": 9.248, "b": 9.672, "c": 12.004}, "sites": [["K", "4c", 0.0768, 0.25, 0.0393], ["K", "8d", 0.1252, 0.5057, 0.317], ["Zn", "4c", 0.178, 0.25, 0.5913], ["N", "4c", 0.342, 0.25, 0.2696], ["Cl", "4c", 0.124, 0.25, 0.7767], ["Cl", "4c", 0.4652, 0.25, 0.0022], ["Cl", "8d", 0.193, 0.5588, 0.0501], ["O", "4c", 0.2117, 0.25, 0.2401], ["O", "8d", 0.0947, 0.6376, 0.786]], "relaxed_in": "r²SCAN", "starting_structure": "a measured one from the Crystallography Open Database"}, "values": {"band_gap_eV": 5.49, "gap_type": "direct", "valence_top_at": "Γ", "conduction_bottom_at": "Γ", "least_direct_gap_eV": 5.49, "band_gap_with_spin_orbit_eV": 5.49}, "ground_state": {"method": "r²SCAN", "program": "dft", "energy_above_hull_meV_per_atom": 0, "band_gap_eV": 3.99, "magnetic_order": "none"}, "notes_on_the_results": {"notes": ["Spin–orbit coupling doesn't change the gap in r²SCAN on this structure, and so is taken not to change HSE06's."]}, "run_times": {"this_property": ["HSE06 single point with band energies (48 atoms, 4 k-points, bands at 4 k-points): 34 s on 32 vCPUs (AMD EPYC).", "r²SCAN+SOC single point with band energies (48 atoms, 8 k-points, with a search for the band edges over many further k-points): 54 s on 16 vCPUs (AMD EPYC).", "Together these used 33 vCPU-minutes.", "Of these, the runs added for a study of the band edges with spin–orbit coupling (methods run: r²SCAN+SOC) used 14 vCPU-minutes.", "A calculation may also rest on runs that weren't added for it."]}}